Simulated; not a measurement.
{"formula": "Cs3Cu3As2", "space_group": "R-3m", "property": "spin–orbit splittings at the band edges", "method": {"name": "r²SCAN with spin–orbit coupling", "program": "dft", "known_error": "In our tests on 11 semiconductors with no atom heavier than tellurium, r²SCAN's split-off energies were typically 5% under the measured ones (in Carrier and Wei, arXiv:cond-mat/0403409), while its gaps are usually too narrow, and its spin splittings have had only one test against measurement (Sakano et al., arXiv:1205.3005)."}, "notes": ["The bands, and so the gap, were made self-consistent with spin–orbit coupling, with no atom moved.", "The crystal has an inversion, which with time reversal keeps every level twofold, so no band's spins are split.", "Coordinates of k are in the reciprocal axes of the conventional cell.", "The remaining notes are on the crystal's structure and ground state.", "The gap in r²SCAN+rVV10 is typically 20 to 30% too narrow, by our tests."], "values": {"r²SCAN_gap_without_the_coupling_eV": 1.48, "r²SCAN_gap_with_the_coupling_eV": 1.48, "valence_top_at": "zone-boundary point k = (0, 0.5, 1)", "conduction_bottom_at": "zone-boundary point k = (0, 0, 1.5)", "valence_spin_splitting_meV": 0, "valence_spin_splitting_coefficient_α_eV_Å": 0, "conduction_spin_splitting_meV": 0, "conduction_spin_splitting_coefficient_α_eV_Å": 0}, "structure": {"cell": {"a": 6.238, "c": 20.962}, "sites": [["Cs", "3a", 0, 0, 0], ["Cs", "6c", 0, 0, 0.4102], ["Cu", "9d", 0.5, 0, 0.5], ["As", "6c", 0, 0, 0.2367]], "relaxed_in": "r²SCAN+rVV10", "starting_structure": "a calculated one, made by putting other elements into a structure from the Materials Project or the Crystallography Open Database and relaxing it with the learned potential PET-OMat"}, "ground_state": {"method": "r²SCAN+rVV10", "program": "dft", "energy_above_hull_meV_per_atom": 12, "magnetic_order": "none"}, "notes_on_the_results": {"notes": ["Without the coupling, the conduction edge at the zone-boundary point k = (0, 0, 1.5) has three levels within 283 meV. With it, the second pair of levels there lies 3.3 meV higher than the first, and the third 284 meV higher. The closest fit to one threefold level has a split-off energy of 4.9 meV. That doesn't count as a value, since unrelated levels can fit so small an energy by chance.", "Without the coupling, the valence edge isn't a threefold level that lies clear of the other bands, so it gets no split-off energy."]}, "run_times": {"this_property": ["r²SCAN single point, 2 runs (8 atoms): 9 s (50 k-points) and 38 s (196 k-points) on 4 vCPUs (Intel Xeon).", "r²SCAN single point with band energies, 2 runs (8 atoms, 50 k-points): 11 s (bands at 34 k-points) and 16 s (bands at 49 k-points) on 4 vCPUs (Intel Xeon).", "r²SCAN+SOC single point with band energies (8 atoms, 50 k-points, with a search for the band edges over many further k-points): 8 s on 16 vCPUs (AMD EPYC).", "Together these used 7.1 vCPU-minutes."]}}